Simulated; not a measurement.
{"formula": "Cu3(AsO4)2", "space_group": "P2_1/c", "property": "magnetic ground state among collinear orders", "method": {"name": "r²SCAN+U (U = 3 eV on Cu)", "program": "dft", "known_error": "It can choose the wrong order, or give one to a crystal that really has none, and on three antiferromagnets of divalent Cu in our tests, r²SCAN with a U made the strongest coupling 1.3 to 1.9 times the measured one. Its competing phases and elements may have used any of our builds. Put on one zero, their energies agreed within 0.13 meV per atom in nine of ten, but about one magnetic run in fifty ended in another state."}, "notes": ["The moments are spins alone, and a site's is that within a sphere whose radius is about 0.4 of its atom's shortest bond.", "A label such as Cu1 counts that element's sites, in the structure's order.", "In our tests on ten oxides and oxychlorides of divalent Cu, the gap in r²SCAN with a U missed measured ones by 0.4 eV on average, and was from 1.0 too narrow to 0.4 too wide."], "caution": "Some of these results are doubtful; see the notes after them.", "values": {"magnetic_order": "antiferromagnetic", "kind_of_order_is_decided_in_this_method": true, "net_moment_μB_per_formula_unit": 0.0, "site_moments_μB": {"Cu1": [0.74, -0.74], "Cu2": [0.73, -0.73], "Cu3": [0.74, -0.74], "O2": [0.06, -0.06], "O3": [0.04, -0.04], "O5": [0.03, -0.03], "O7": [0.08, -0.08], "O8": [0.05, -0.05]}, "list_of_orders": [{"order": "the ground state's order (spins opposed in all of the Cu1–Cu2 pairs at 3.04 Å, none of the Cu1–Cu3 pairs at 3.09 Å, all of the Cu3–Cu3 pairs at 3.21 Å and none of the Cu2–Cu3 pairs at 3.78 Å)", "energy_meV_per_magnetic_atom": -9.1}, {"order": "spins opposed in all of the Cu1–Cu2 pairs at 3.04 Å, all of the Cu1–Cu3 pairs at 3.09 Å, none of the Cu3–Cu3 pairs at 3.21 Å and none of the Cu2–Cu3 pairs at 3.78 Å", "energy_meV_per_magnetic_atom": -8.8}, {"order": "spins opposed in all of the Cu1–Cu2 pairs at 3.04 Å, all of the Cu1–Cu3 pairs at 3.09 Å, none of the Cu3–Cu3 pairs at 3.21 Å and all of the Cu2–Cu3 pairs at 3.78 Å", "energy_meV_per_magnetic_atom": -8.8}, {"order": "parallel spins", "energy_meV_per_magnetic_atom": 0}]}, "structure": {"cell": {"a": 6.314, "b": 8.663, "c": 11.347, "beta": 92.62}, "sites": [["Cu", "4e", 0.0911, 0.1917, 0.069], ["Cu", "4e", 0.24, 0.6596, 0.6325], ["Cu", "4e", 0.3814, 0.0271, 0.6202], ["As", "4e", 0.1043, 0.0627, 0.3494], ["As", "4e", 0.4162, 0.6162, 0.3676], ["O", "4e", 0.0433, 0.2448, 0.3942], ["O", "4e", 0.0837, 0.0673, 0.6181], ["O", "4e", 0.13, 0.0518, 0.2018], ["O", "4e", 0.205, 0.6356, 0.4541], ["O", "4e", 0.3293, 0.5015, 0.9179], ["O", "4e", 0.3428, 0.657, 0.2244], ["O", "4e", 0.3939, 0.2423, 0.0825], ["O", "4e", 0.484, 0.0702, 0.8669]], "relaxed_in": "r²SCAN+U (U = 3 eV on Cu)", "starting_structure": "a measured one from the Crystallography Open Database"}, "ground_state": {"method": "r²SCAN+U", "program": "dft", "energy_above_hull_meV_per_atom": 0}, "notes_on_the_results": {"notes": ["By their coarse meshes of k-points, the list's energies can be several meV off.", "Spins are opposed in all of the Cu1–Cu2 pairs at 3.04 Å and in none of the Cu1–Cu3 pairs at 3.09 Å.", "This is the lowest state found from 73 collinear starts. The list's distances and energies, per Cu, are from rougher runs with fewer k-points, on the structure relaxed from parallel spins. With the full k-points, and relaxed only where that promised a gain, this state lies 9.1 meV per Cu below parallel spins. Relaxing this order promised next to no gain, so its structure is the one to which the parallel start relaxed. In rougher runs, whose k-points may differ, another magnetic order lies only 2.9 meV per Cu above the one that is given, and has a gap in r²SCAN+U that is about 0.3 eV narrower. The list leaves out further states, from −8.5 up.", "The electrons with a U may settle in several states, and this is the lowest that a search found in this cell."]}}